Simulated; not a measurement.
{"formula": "Dy2V2O7", "space_group": "Fd-3m", "property": "dielectric response", "method": {"name": "r²SCAN+U (U = 1 eV on V) finite displacements for the vibrations and the Born charges, by forces and Berry phases, and HSE06 perturbation theory for the electronic permittivity, at 0 K, in its magnetic order", "program": "our DFT code", "known_error": "In our tests of this method on magnetic insulators in which HSE06 gave a value, most of them with a U, the electronic permittivity was typically 5% from the measured one (12 crystals, whose mean errors reached 10%), and the static one typically 7% (15, many measured at room temperature, whose mean errors reached 21%), but no tested crystal had 4f in the core."}, "notes": ["Perturbation theory here doesn't take r²SCAN with spin, so the electronic permittivity is HSE06's, on the same structure.", "The indices and the reflectance, at normal incidence, hold well below the gap and above the vibrations, and the polarisability is by Clausius and Mossotti's relation.", "Tensors have x along a and y in the plane of a and b, and a Born tensor is that of the atom at its site's listed position, with a row for each direction of the field. An element's sites are numbered in the structure's order.", "The listed frequencies are harmonic, at Γ and transverse, with each degenerate set given once. Stability away from Γ wasn't calculated.", "The remaining notes are on the crystal's structure and ground state.", "Dy is calculated as trivalent, with its 4f electrons held in the core, so their moment and levels are left out. Its PAW file is pslibrary's, regenerated with an added f projector that was set by agreement with VASP.", "r²SCAN+U can choose the wrong magnetic order, or give one to a crystal that really has none.", "A U can give moments to a compound with one d electron that really has none, as it does the metal SrVO₃, and VO₂, whose ions really pair."], "caution": "Some of these results are doubtful; see the notes after them.", "values": {"static_permittivity": 157, "electronic_permittivity": 5.53, "ionic_permittivity": 152, "refractive_index": 2.35, "principal_refractive_indices": [2.352, 2.352, 2.352], "birefringence": 0.0, "reflectance_below_the_gap": 0.163, "electronic_polarisability_Å3_per_formula_unit": 17.9, "static_permittivity_tensor": [[157, 0, 0], [0, 157, 0], [0, 0, 157]], "electronic_permittivity_tensor": [[5.53, 0, 0], [0, 5.53, 0], [0, 0, 5.53]], "born_charges_e": [{"site": "Dy", "mean": 3.96, "tensor": [[3.96, 0.07, 0.07], [0.07, 3.96, 0.07], [0.07, 0.07, 3.96]]}, {"site": "V", "mean": 6.54, "tensor": [[6.54, -0.14, -0.14], [-0.14, 6.54, -0.14], [-0.14, -0.14, 6.54]]}, {"site": "O1", "mean": -2.72}, {"site": "O2", "mean": -3.05, "tensor": [[-2.22, 0, 0], [0, -3.46, -1.47], [0, -1.47, -3.46]]}], "infrared_active_frequencies_cm-1": [69, 127, 161, 315, 353, 459, 542], "permittivity_that_each_adds": [85.8, 37.1, 20.7, 2.23, 5.57, 0.16, 0.23], "other_optical_frequencies_cm-1": [43, 83, 110, 171, 234, 259, 290, 317, 328, 351, 359, 442, 455, 483, 524, 589, 605, 746], "highest_polar_longitudinal_frequency_cm-1": 733}, "structure": {"origin_choice": 2, "cell": {"a": 9.994}, "sites": [["Dy", "16c", 0, 0, 0], ["V", "16d", 0.5, 0.5, 0.5], ["O", "8a", 0.125, 0.125, 0.125], ["O", "48f", 0.4197, 0.125, 0.125]], "relaxed_in": "r²SCAN+U (U = 1 eV on V)", "starting_structure": "a calculated one from the Materials Project"}, "ground_state": {"method": "r²SCAN+U", "program": "our DFT code", "energy_above_hull_meV_per_atom": 46, "magnetic_order_without_4f_moments": "ferromagnetic"}, "notes_on_the_results": {"notes": ["Of the 152 that the ions add to the mean permittivity, 85.8 comes from the vibration at 69 cm⁻¹ (kinetic energy 76% V and 17% Dy), 37.1 from that at 127 cm⁻¹ (70% Dy and 28% O) and 20.7 from that at 161 cm⁻¹ (58% O and 39% Dy). The polar vibrations' mean frequency, weighted by what each adds and taken over inverse squares, is 85 cm⁻¹.", "The lowest optical vibration's kinetic energy is 99% Dy, and the highest one's 100% O.", "Where the gap without exact exchange is narrow or closed, as it is here, HSE06's electronic permittivity can be far off.", "The structure's symmetry forbids piezoelectricity.", "For comparison, the crystal was relaxed again and calculated wholly in PBEsol, with a U of 2.4 eV on V. Its volume there is 1.0% smaller. Its gap on the k-mesh is then 0.63 eV. That gives a mean electronic permittivity of 7.10 and a static one of 80.7, with the lowest vibration at 41 cm⁻¹. That relaxation, and any run in PBEsol with phonons or Berry phases, count in this record's times, but not in its values.", "The remaining notes are on the crystal's structure and ground state.", "Learned potentials relaxed some other structures of this formula and put them higher, and DFT didn't calculate them, so one may still be lower."]}, "run_times": {"this_property": ["Our DFT code, r²SCAN+U finite-difference Γ-point phonons with their ground state, 2 runs (22 atoms, spin-polarised): 6.7 min (6×6×6 k-mesh) and 26 min (9×9×9 k-mesh) on 16 vCPUs (AMD EPYC).", "Our DFT code, r²SCAN+U single point with Berry-phase polarisation (22 atoms, 6×6×6 k-mesh, spin-polarised): 28 s on 4 vCPUs (AMD EPYC).", "Our DFT code, r²SCAN+U single point with Berry-phase polarisation, 6 runs (22 atoms, 6×6×6 k-mesh, spin-polarised): 33 s to 1.7 min each on 16 vCPUs (AMD EPYC), summing to 5.0 min.", "Our DFT code, HSE06 single point (22 atoms, 3×3×3 k-mesh, spin-polarised): 72 s on 16 vCPUs (AMD EPYC).", "Our DFT code, HSE06 DFPT permittivity and Born charges with their ground state (22 atoms, 3×3×3 k-mesh, 6×6×6 k-mesh for the field's response in a reduced basis, 2×2×2 k-mesh for the exact exchange in that response, spin-polarised): 12 min on 32 vCPUs (AMD EPYC).", "Our DFT code, PBEsol+U single point, 5 runs (22 atoms, spin-polarised): from 8 s (3×3×3 k-mesh, light settings) to 29 s (6×6×6 k-mesh) on 4 vCPUs (AMD EPYC), summing to 96 s.", "Our DFT code, PBEsol+U single point (22 atoms, 4×4×4 k-mesh, spin-polarised): 19 s on 16 vCPUs (AMD EPYC).", "Our DFT code, PBEsol+U search for the lowest filling of the orbitals, 2 runs (22 atoms, 2×2×2 k-mesh, spin-polarised, light settings): 6 to 37 s each on 4 vCPUs (AMD EPYC).", "Our DFT code, PBEsol+U relaxation (22 atoms, 4×4×4 k-mesh, spin-polarised, 5 steps): 68 s on 4 vCPUs (AMD EPYC).", "Our DFT code, PBEsol+U single point with band energies (22 atoms, 6×6×6 k-mesh, bands at 30 k-points, spin-polarised): 11 s on 16 vCPUs (AMD EPYC).", "Our DFT code, PBEsol+U single point with band energies (22 atoms, 6×6×6 k-mesh, bands at 12 k-points, spin-polarised): 43 s on 4 vCPUs (AMD EPYC).", "Our DFT code, PBEsol+U DFPT Γ-point phonons, permittivity and Born charges with their ground state (22 atoms, 5×5×5 k-mesh, 6×6×6 k-mesh for the field's response in a reduced basis, spin-polarised): 9.4 min on 16 vCPUs (AMD EPYC).", "Together these used 20 vCPU-hours."]}}